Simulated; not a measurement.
{"formula": "ScMgGe", "space_group": "Pnma", "property": "magnetic ordering temperature, exchange couplings and magnons", "method": {"name": "r²SCAN linear response, with a classical Monte Carlo", "program": "The DFT code and UppASD 6.0.2"}, "notes": ["The spins are turned slightly, with all the electrons free to relax, and the energy is mapped on E = −Σ J e·e over pairs of unit vectors, so a positive J favours parallel spins.", "The model leaves out anisotropy, which can hold a collinear order against a small gain.", "The Curie–Weiss temperature is much rougher than an ordering temperature, and can have the wrong sign where couplings compete.", "A coupling's neighbours are the number of such pairs that an atom of its first site has, on average."], "caution": "Some of these results are doubtful; see the notes after them.", "values": {"curie_temperature_K": null, "mean_field_temperature_K": null, "curie_weiss_temperature_K": 118, "model_keeps_the_order": false, "magnon_bandwidth_meV": null, "mean_spins_with_what_they_induce_μB": {"Sc": 0.44}, "chief_couplings": [{"pair": "Sc–Sc", "distance_Å": 3.54, "neighbours": 2, "J_meV": 8.6}, {"pair": "Sc–Sc", "distance_Å": 3.68, "neighbours": 2, "J_meV": 4.8}, {"pair": "Sc–Sc", "distance_Å": 4.08, "neighbours": 2, "J_meV": 2.6}, {"pair": "Sc–Sc", "distance_Å": 5.49, "neighbours": 4, "J_meV": 1.5}, {"pair": "Sc–Sc", "distance_Å": 5.51, "neighbours": 4, "J_meV": 1.8}, {"pair": "Sc–Sc", "distance_Å": 5.9, "neighbours": 2, "J_meV": 1.7}, {"pair": "Sc–Sc", "distance_Å": 7.83, "neighbours": 2, "J_meV": -1.8}]}, "structure": {"cell": {"a": 6.858, "b": 4.082, "c": 8.367}, "sites": [["Sc", "4c", 0.0347, 0.25, 0.1707], ["Mg", "4c", 0.1435, 0.25, 0.5599], ["Ge", "4c", 0.251, 0.25, 0.8701]], "relaxed_in": "r²SCAN", "starting_structure": "a calculated one from the Alexandria database"}, "ground_state": {"method": "r²SCAN", "program": "dft", "energy_above_hull_meV_per_atom": 33, "magnetic_order": "ferromagnetic"}, "notes_on_the_results": {"notes": ["No d or f shell in it has a moment of over 0.25 μB, so the model takes the atoms with the largest moments for its spins. Such moments needn't act as rigid spins, so its temperatures may be far off.", "In this calculation it is a metal.", "All of one atom's couplings add up to: Sc +30.4 meV. The model fades them out between 12 and 24 Å, and each sum is of the faded ones, though the chief couplings are given whole. Couplings that aren't listed change these sums markedly.", "Cooled in UppASD, the model ends in a spiral with a period of about 24 Å, 4.9 meV per spin below this order. That gain is 24.4% of the cooled state's energy. In that state the Sc–Sc pairs at 3.54 Å that are parallel in this order have a mean cosine of +0.72, and the Sc–Sc pairs at 7.83 Å that are parallel in this order have a mean cosine of −0.22.", "In a classical Monte Carlo (UppASD) the cooled state orders at 99 K, against 156 K in mean field. Since that state isn't the collinear order that was calculated, neither of its temperatures is given as a value. Couplings from small turns may not hold so far from the calculated order, so they suggest only that turning some spins would lower it. Moments this small change their size as they turn, which the model leaves out, so the temperatures may be wrong by a factor of two or more.", "The response is on a k-mesh of 432 points, with a smearing of 0.1 eV.", "A metal's distant couplings converge slowly. In our test on 142 metals of up to 16 atoms, by the force theorem, a k-mesh 1.5 times as fine, with the couplings faded out by 36 Å, changed the mean-field temperature by a median 1%. It changed those stiffnesses and magnon speeds that we would give as values by a median 3%, and one in ten by over 14%, and it reversed the order's stability against small turns in 9 of the metals.", "The remaining notes are on the crystal's structure and ground state.", "DFT often gives a metal weak moments that the real one lacks, so this one's may not be real."]}, "run_times": {"this_property": ["r²SCAN single point (12 atoms, 60 k-points, spin-polarised, light settings): 40 s on 4 vCPUs (Intel Xeon).", "r²SCAN single point with exchange couplings (12 atoms, 432 k-points, spin-polarised): 36 min on 16 vCPUs (Intel Xeon).", "UppASD, classical Heisenberg Monte Carlo temperature scan with the model's ground state (4 spins and 2,000 couplings per cell, supercells of some thousands of spins): 23 min on 2 vCPUs (Intel Xeon).", "Together these used 11 vCPU-hours."]}}